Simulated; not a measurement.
{"formula": "BaAu3P", "space_group": "Cmcm", "property": "Mössbauer parameters", "of": {"nucleus": "197Au"}, "method": {"name": "r²SCAN", "program": "dft", "known_error": "Those of linear gold(I) were 11 to 38% too small, and those of square-planar gold(III) up to 1.9 mm/s off, most of all where the measured one is near zero."}, "notes": ["Spin–orbit coupling is left out, which can move the gradients at and beside Au. In our tests it moved some heavy elements' by next to nothing, and Bi's in Bi₂Se₃ by over half.", "The line was fitted to shifts from −1.47 to +2.45 mm/s, so one outside that range may be further off."], "values": {"sites": {"Au1": {"isomer_shift_mm_per_s": null, "quadrupole_splitting_mm_per_s": -1.79, "Vzz_1e21_V_per_m2": -16.7, "asymmetry": 0.25, "Vzz_axis": "along b (towards a neighbouring P)"}, "Au2": {"isomer_shift_mm_per_s": null, "quadrupole_splitting_mm_per_s": 2.28, "Vzz_1e21_V_per_m2": 21.5, "asymmetry": 0.03, "Vzz_axis": "at 85° to its shortest bond (to P)"}}}, "structure": {"cell": {"a": 6.605, "b": 10.169, "c": 6.708}, "sites": [["Ba", "4c", 0, 0.236, 0.25], ["Au", "4c", 0, 0.8712, 0.25], ["Au", "8e", 0.2819, 0, 0], ["P", "4c", 0, 0.6329, 0.25]], "relaxed_in": "r²SCAN", "starting_structure": "a calculated one from the Alexandria database"}, "ground_state": {"method": "r²SCAN", "program": "dft", "energy_above_hull_meV_per_atom": 85, "magnetic_order": "none"}, "notes_on_the_results": {"notes": ["The parameters are for atoms at rest. Velocities are for the γ ray of 77.3 keV. The splitting has the sign of eQVzz, for the ground level's tabulated quadrupole moment Q of +547 mb (Stone, IAEA, INDC(NDS)-0833, 2021). A site's number counts its element's sites in the structure's order.", "At Au1 the isomer shift comes out as +2.83 mm/s.", "At Au2 the isomer shift comes out as +2.04 mm/s.", "By Löwdin's projections in the DFT code, Au1's d orbitals hold 9.67 electrons, and dxy + dx²−y² − (dxz + dyz)/2 − dz² is +0.07, with z along the axis of Vzz; Au2's d orbitals hold 9.69 electrons, and dxy + dx²−y² − (dxz + dyz)/2 − dz² is −0.03, with z along the axis of Vzz. These counts move charge from anions to cations, so they compare only between sites with like neighbours, and to about 0.03 electron. A positive imbalance makes Vzz more positive, but uneven p orbitals, which aren't counted, often outweigh it.", "The isomer shift is against a source in Pt, from the density at the nucleus by a straight line that is fitted to the measured shifts of 12 sites. It misses those by nearly a fifth of their range, so the shift isn't given as a value."]}, "run_times": {"this_property": ["r²SCAN single point with electric field gradients (10 atoms, 1,728 k-points): 2.2 min on 4 vCPUs (Intel Xeon).", "r²SCAN single point with electric field gradients on a coarser k-mesh as a check (10 atoms, 896 k-points): 97 s on 4 vCPUs (Intel Xeon).", "r²SCAN single point (10 atoms, 384 k-points): 52 s on 4 vCPUs (Intel Xeon).", "Together these used 19 vCPU-minutes."]}}